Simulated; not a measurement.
{"formula": "Rb2CrO4", "space_group": "Pnma", "property": "electronic permittivity and Born charges", "method": {"name": "HSE06 perturbation theory, with the ions held, on the structure from r²SCAN", "program": "dft", "known_error": "In our tests of HSE06 on 19 crystals without moments, the electronic permittivity was typically 2% from the measured one, and at worst 35% too low."}, "notes": ["The indices and the reflectance, at normal incidence, hold well below the gap and above the vibrations, and the polarisability is by Clausius and Mossotti's relation. A single permittivity is a mean over directions, and the single index and the reflectance follow from the mean electronic permittivity. The principal indices are listed lowest first, and the birefringence is their spread.", "Tensors have x along a and y in the plane of a and b, and a Born tensor is that of the atom at its site's listed position, with a row for each direction of the field. An element's sites are numbered in the structure's order.", "The structure's stability wasn't tested in HSE06.", "The remaining notes are on the crystal's structure and ground state.", "In a chromate or an alkali metal's vanadate, the gap in r²SCAN can be too wide, as four were by 15 to 23% in our tests."], "structure": {"cell": {"a": 8.007, "b": 6.042, "c": 10.714}, "sites": [["Rb", "4c", 0.0161, 0.25, 0.1964], ["Rb", "4c", 0.3327, 0.25, 0.9106], ["Cr", "4c", 0.2666, 0.25, 0.5786], ["O", "4c", 0.2053, 0.25, 0.4319], ["O", "4c", 0.471, 0.25, 0.5863], ["O", "8d", 0.1928, 0.0279, 0.6476]], "relaxed_in": "r²SCAN", "starting_structure": "a measured one from the Crystallography Open Database"}, "values": {"electronic_permittivity": 2.64, "refractive_index": 1.63, "principal_refractive_indices": [1.618, 1.628, 1.631], "birefringence": 0.013, "reflectance_below_the_gap": 0.057, "electronic_polarisability_Å3_per_formula_unit": 10.9, "electronic_permittivity_tensor": [[2.65, 0, 0], [0, 2.66, 0], [0, 0, 2.62]], "born_charges_e": [{"site": "Rb1", "mean": 1.36, "tensor": [[1.25, 0, 0.02], [0, 1.38, 0], [0.01, 0, 1.44]]}, {"site": "Rb2", "mean": 1.26, "tensor": [[1.39, 0, -0.05], [0, 1.24, 0], [0.02, 0, 1.15]]}, {"site": "Cr", "mean": 2.9, "tensor": [[2.95, 0, -0.06], [0, 2.96, 0], [0.03, 0, 2.8]]}, {"site": "O1", "mean": -1.39, "tensor": [[-0.91, 0, -0.55], [0, -0.77, 0], [-0.5, 0, -2.49]]}, {"site": "O2", "mean": -1.33, "tensor": [[-2.7, 0, -0.04], [0, -0.62, 0], [-0.09, 0, -0.68]]}, {"site": "O3", "mean": -1.4, "tensor": [[-0.99, -0.54, 0.36], [-0.58, -2.09, 0.75], [0.27, 0.71, -1.11]]}]}, "measured": ["Measured: refractive index 1.71 (orthorhombic, at 589 nm)."], "ground_state": {"method": "r²SCAN", "program": "dft", "energy_above_hull_meV_per_atom": 0, "magnetic_order": "none"}, "run_times": {"this_property": ["HSE06 single point (28 atoms, 8 k-points): 31 s on 16 vCPUs (Intel Xeon).", "HSE06 DFPT permittivity and Born charges with their ground state (28 atoms, 8 k-points, further k-points of its own for the field's response): 50 s on 32 vCPUs (AMD EPYC).", "Together these used 35 vCPU-minutes."]}}